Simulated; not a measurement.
{"formula": "Sc2Se3", "space_group": "C2/m", "property": "lattice thermal conductivity", "of": {"temperature_K": 300}, "method": {"name": "the phonons' Boltzmann equation with three-phonon, four-phonon and isotope scattering, and wave-like tunnelling between branches, on forces from r²SCAN", "program": "The DFT code, phono3py 4.13 and FourPhonon 1.3, with our own scripts for the force constants", "known_error": "In our test of r²SCAN near 300 K on 44 crystals that are bonded in three dimensions, it lay typically 13% above single crystals' measured values and 50% above polycrystals', and one in ten was off by a factor of 2."}, "notes": ["The conductivity is a mean over directions, for the perfect lattice as it is at 0 K, whether or not that survives to this temperature.", "The force constants were fitted to the forces in 142 randomly displaced supercells, with Born charges found by perturbation theory with r²SCAN.", "The strongest bonds set the cubic forces' share, which says little of a loosely held atom.", "The carriers' medians are weighted by the heat that each mode carries, and that of the free path needn't be the product of the other two. These medians follow whichever modes still carry the heat, so more scattering can raise them.", "Branches are counted from the lowest at each wavevector.", "The phonons' mesh has 810 wavevectors, and a listed mode's share of the heat is that of all its equivalent wavevectors together. The modes nearest Γ also stand for the longer waves that the mesh misses, so their shares, and those of the lowest frequencies, depend on the mesh.", "Tunnelling between branches is in the conductivity, and is left out of the shares of the heat and of the medians.", "The grains' walls are taken to scatter every phonon. The values by axis within one grain have the bulk crystal's tunnelling.", "An element's sites are numbered in the order in which the structure lists them.", "Wavevectors q are in the reciprocal axes of the conventional cell."], "structure": {"cell": {"a": 6.67, "b": 11.542, "c": 6.666, "beta": 109.55}, "sites": [["Sc", "2a", 0, 0, 0], ["Sc", "2d", 0, 0.5, 0.5], ["Sc", "4g", 0, 0.3339, 0], ["Se", "4i", 0.2565, 0, 0.7514], ["Se", "8j", 0.2487, 0.3362, 0.7553]], "relaxed_in": "r²SCAN", "starting_structure": "a calculated one from the Alexandria database"}, "values": {"conductivity_W_per_m_K": 4.3, "conductivity_by_axis_W_per_m_K": {"a": 4.8, "b": 4.4, "c": 3.9}, "principal_conductivities_W_per_m_K": [3.7, 4.4, 4.8], "isotopically_pure_conductivity_W_per_m_K": 4.4, "conductivity_in_100_nm_grains_W_per_m_K": 2.9, "conductivity_by_axis_within_one_100_nm_grain_W_per_m_K": {"a": 3.2, "b": 3.0, "c": 2.4}, "frequency_below_which_heat_is_carried_in_100_nm_grains_cm-1": {"50%": 64, "90%": 163}, "percent_of_heat_by_the_lowest_three_branches_in_100_nm_grains": 70, "lattice_thermal_diffusivity_mm2_per_s": 2.7, "isochoric_heat_capacity_MJ_per_m3_K": 1.62, "heat_carriers": {"median_free_path_nm": 37, "median_speed_km_per_s": 2.4, "median_lifetime_ps": 14, "percent_of_heat_capacity_that_carries_half_the_heat": 1.3}, "frequency_below_which_heat_is_carried_cm-1": {"50%": 53, "90%": 134}, "percent_of_heat_by_frequency_cm-1": {"0 to 20": 9, "20 to 40": 27, "40 to 60": 23, "60 to 80": 17, "80 to 100": 8, "100 to 120": 5, "120 to 140": 2, "140 to 160": 2, "160 to 180": 2, "180 to 200": 1, "over 200": 5}, "percent_of_heat_by_branch": {"1": 30, "2": 25, "3": 25, "4": 2, "5": 1, "6": 3, "7 to 30": 14}, "modes_that_carry_the_most_heat": [{"branch": 2, "at": "q = (1/9, 0, −1/9)", "equivalent_wavevectors": 2, "frequency_cm-1": 18, "speed_km_per_s": 2.6, "lifetime_ps": 250, "percent_of_heat": 3.2}, {"branch": 3, "at": "q = (0, 0, 1/9)", "equivalent_wavevectors": 2, "frequency_cm-1": 26, "speed_km_per_s": 4.4, "lifetime_ps": 72, "percent_of_heat": 2.5}, {"branch": 1, "at": "q = (0, 1/5, 1/9)", "equivalent_wavevectors": 4, "frequency_cm-1": 22, "speed_km_per_s": 2.6, "lifetime_ps": 99, "percent_of_heat": 2.2}, {"branch": 3, "at": "q = (1/9, 0, 0)", "equivalent_wavevectors": 2, "frequency_cm-1": 28, "speed_km_per_s": 4.6, "lifetime_ps": 56, "percent_of_heat": 2.2}, {"branch": 1, "at": "q = (1/9, 0, −1/9)", "equivalent_wavevectors": 2, "frequency_cm-1": 18, "speed_km_per_s": 2.6, "lifetime_ps": 170, "percent_of_heat": 2.0}, {"branch": 3, "at": "q = (0, 1/5, 0)", "equivalent_wavevectors": 2, "frequency_cm-1": 28, "speed_km_per_s": 4.8, "lifetime_ps": 43, "percent_of_heat": 1.9}, {"branch": 1, "at": "q = (0, 1/5, 0)", "equivalent_wavevectors": 2, "frequency_cm-1": 15, "speed_km_per_s": 2.6, "lifetime_ps": 130, "percent_of_heat": 1.7}, {"branch": 3, "at": "q = (1/9, 1/5, −1/9)", "equivalent_wavevectors": 4, "frequency_cm-1": 41, "speed_km_per_s": 4.4, "lifetime_ps": 20, "percent_of_heat": 1.2}], "heat_capacity_weighted_anharmonic_linewidth_percent_of_frequency": 1.4, "cubic_forces_at_classical_thermal_displacements_percent_of_harmonic": 18, "four_phonon_percent_of_heat_carrying_phonons_scattering": 4, "tunnelling_percent_of_conductivity": 4}, "ground_state": {"method": "r²SCAN", "program": "dft", "energy_above_hull_meV_per_atom": 0, "magnetic_order": "none"}, "notes_on_the_results": {"notes": ["The direction of the lowest principal value lies 7° from the normal to a and b.", "The conductivity would be 5% higher without four-phonon scattering, and unchanged in the relaxation-time approximation.", "Our own correction for the longest sound waves, which phono3py's mesh samples poorly, gives 11% of the conductivity.", "Tunnelling isn't calculated again for the mean values without four-phonon scattering, with one isotope of each element and in grains, but is held at 0.17 W/(m K).", "By the fitted force constants, the lowest optical mode at Γ is 97 cm⁻¹, with 68% of its kinetic energy on Se (47% on Se2 and 22% on Se1) and 32% on Sc (20% on Sc1 and 11% on Sc3); and the lowest mode of the waves that double the cell, at q = (0, 0, 1/2), is 53 cm⁻¹, moving the atoms mostly along b, with 74% of its kinetic energy on Se (49% on Se2 and 25% on Se1) and 26% on Sc (13% on Sc3 and 13% on Sc1).", "A separate calculation of its harmonic spectrum, by frozen waves, found no imaginary mode at its own wavevectors.", "The remaining notes are on the crystal's structure and ground state.", "At its size, the gap in r²SCAN is typically 20 to 40% too narrow, by our tests, and can be under half the real one."]}, "run_times": {"this_property": ["Drawing of randomly displaced supercells: 1 s on 4 vCPUs (Intel Xeon).", "r²SCAN single point, 102 runs: from 11 s (40 atoms, 2×2×2 k-mesh) to 48 s (50 atoms, 18 k-points) on 16 vCPUs (AMD EPYC), summing to 31 min.", "r²SCAN single point, 44 runs: from 21 s (30 atoms, 9 k-points) to 42 s (50 atoms, 4 k-points) on 4 vCPUs (AMD EPYC), summing to 24 min.", "r²SCAN DFPT permittivity and Born charges with their ground state (10 atoms, 4×4×4 k-mesh, 6×6×6 k-mesh for the density and further k-points of its own for the field's response): 83 s on 16 vCPUs (AMD EPYC).", "phono3py and FourPhonon, phonon Boltzmann transport with three-phonon scattering and randomly sampled four-phonon processes, after a fit of force constants to given forces (10 atoms, 810 three-phonon q-points): 7.0 min on 16 vCPUs (AMD EPYC).", "Together these used 12 vCPU-hours."]}}